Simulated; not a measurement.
{"formula": "Fe6GaSi", "space_group": "P4/mmm", "property": "relaxed structure and formation energy", "method": {"name": "r²SCAN", "program": "dft", "known_error": "On magnetic metals in our tests, it missed measured formation enthalpies by 0.08 eV per atom and volumes by 2% on average. Its competing phases and elements may have used one too. Put on one zero, their energies agreed within 0.13 meV per atom in nine of ten, but about one magnetic run in fifty ended in another state."}, "notes": ["A learned potential took the relaxation's first steps, and DFT finished it. No distortion of lower symmetry was looked for, except any that an order of spins or orbitals brings, so the crystal may be unstable against one.", "The hull is built from a list of measured and predicted phases of these elements, in the same method. Most of those were relaxed by a learned potential and then loosely by DFT, which in a few left the potential's cell as it was.", "In our tests the cohesive energies of 22 transition metals missed by 0.4 eV per atom on average, and a compound carries its elements' errors in proportion.", "The states at the Fermi level are averaged over about 0.1 eV.", "A label such as Fe1 counts that element's sites, in the structure's order.", "The formation energy is relative to ferromagnetic bcc Fe, α-Ga and diamond Si.", "r²SCAN puts the magnetic metals Cr, Fe and Co too low in energy beside many of their compounds, so one that has been made can seem unstable, most of all where that element is among its competing phases. In our tests, the formation energies of CoSb, Co₂P, Zr₂Co, HfCo₂, FeGe, FeSi and Cr₃Si lay about 0.1 to 0.2 eV per atom above measured ones, but those of Pt's alloys with Cr or Fe (CrPt₃, FePt, FePt₃ and Fe₃Pt) lay about as far below.", "r²SCAN can give a metal moments that are too large, or that the real one lacks, and can choose the wrong order."], "caution": "Some of these results are doubtful; see the notes after them.", "structure": {"cell": {"a": 4.197, "c": 5.332}, "sites": [["Fe", "1a", 0, 0, 0], ["Fe", "1d", 0.5, 0.5, 0.5], ["Fe", "4i", 0, 0.5, 0.2402], ["Ga", "1b", 0, 0, 0.5], ["Si", "1c", 0.5, 0.5, 0]], "relaxed_in": "r²SCAN", "before_relaxation": {"source": "a calculated one from the Open Quantum Materials Database", "space_group": "P4/mmm", "cell": {"a": 4.008, "c": 5.671}, "sites": [["Fe", "1a", 0, 0, 0], ["Fe", "1d", 0.5, 0.5, 0.5], ["Fe", "4i", 0, 0.5, 0.2412], ["Ga", "1b", 0, 0, 0.5], ["Si", "1c", 0.5, 0.5, 0]]}}, "values": {"formation_energy_eV_per_atom": -0.137, "energy_above_hull_meV_per_atom": 35, "cohesive_energy_eV_per_atom": 4.57, "band_gap_eV": 0.0, "states_at_fermi_level_per_eV_per_atom": 0.59, "unenhanced_sommerfeld_coefficient_mJ_per_K2_per_mol_of_atoms": 1.38, "density_g_per_cm3": 7.65, "volume_Å3_per_atom": 11.74, "magnetic_order": "ferromagnetic", "kind_of_order_is_decided_in_this_method": true, "net_moment_μB_per_formula_unit": 14.53, "dimensions_of_bonding": 3, "is_polar": false, "nearest_neighbours_Å": {"Fe–Fe": 2.46, "Fe–Si": 2.46, "Fe–Ga": 2.51}, "neighbours": {"Fe1": "8 Fe at 2.46 Å and 2 Ga at 2.67 Å", "Fe2": "8 Fe at 2.51 Å, 2 Si at 2.67 Å and 4 Ga at 2.97 Å", "Fe3": "6 Fe at 2.46 to 2.77 Å, 2 Si at 2.46 Å and 2 Ga at 2.51 Å", "Ga": "14 Fe (8 at 2.51, 2 at 2.67 and 4 at 2.97 Å)", "Si": "10 Fe (8 at 2.46 and 2 at 2.67 Å)"}, "shortest_distances_of_other_pairs_Å": {"Ga–Si": 3.99}, "lowest_mixture_of_other_formulas": [{"formula": "Fe3Ga", "space_group": "Pm-3m", "share_of_atoms": 0.5, "formation_energy_eV_per_atom": -0.126, "structure_is_from": "the Materials Project"}, {"formula": "Fe3Si", "space_group": "Pm-3n", "share_of_atoms": 0.5, "formation_energy_eV_per_atom": -0.217, "structure_is_from": "our own calculations"}], "energy_above_that_mixture_meV_per_atom": 35}, "notes_on_the_results": {"notes": ["In a separate calculation of its elastic constants at 0 K, a strain lowered the structure's energy, so it came out mechanically unstable. These values are for it undistorted.", "Another structure of this formula, one built by analogy with a form of Ni₆GaSi, in space group P4/mmm too but with its atoms arranged differently, lies 33 meV per atom below the crystal. That structure has a formation energy of −0.170 eV per atom and 11.8 Å³ per atom, and is listed with 8 atoms in its primitive cell. On its own mesh of k-points, that structure's gap is zero in r²SCAN.", "The Fe₃Si in the mixture lies 15 meV per atom below a measured form, which is in space group Fm-3m (COD 9015475)."]}, "run_times": {"relaxation_and_ground_state": ["The learned potential PET-OMat, first guess at the structure, which DFT may not use (8 atoms): 9 s on 4 vCPUs (AMD EPYC).", "r²SCAN single point, 14 runs: from 6 s (8 atoms, 96 k-points, spin-polarised) to 30 s (16 atoms, 256 k-points, spin-polarised, light settings) on 4 vCPUs (AMD EPYC), summing to 3.4 min.", "r²SCAN single point, 8 runs (16 atoms, spin-polarised): from 9 s (250 k-points, light settings) to 24 s (480 k-points) on 16 vCPUs, summing to 2.1 min.", "r²SCAN relaxation, 9 runs (spin-polarised): from 12 s (8 atoms, 972 k-points, 4 steps) to 39 s (16 atoms, 480 k-points, 5 steps) on 16 vCPUs (AMD EPYC), summing to 3.3 min.", "r²SCAN single point (8 atoms, 490 k-points, spin-polarised, light settings): 27 s on 4 vCPUs (AMD EPYC).", "r²SCAN single point with band energies (8 atoms, 972 k-points, bands at 228 k-points, spin-polarised): 12 s on 16 vCPUs (AMD EPYC).", "Together these used 1.7 vCPU-hours."]}}